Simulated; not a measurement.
{"material": "AlN with Sc on 25% of the cation sites, as a (0001) film at +2% biaxial strain", "series": ["AlN with n Sc on cation sites, in a cell of 48 formula units, as a film at +2% strain: the number n changes", "AlN with 12 Sc on cation sites, in a cell of 48 formula units, as a film: the strain changes"], "method": "Plane-wave PAW DFT in our DFT code, with static nuclei, in a neutral periodic cell of 48 formula units, Al36Sc12N48. Structures were searched with the learned potential PET-MAD, which also proposed the steps, and relaxed on r²SCAN+rVV10's forces at the k-point (¼, ¼, ¼). Values in r²SCAN, PBEsol and LDA are each relaxed again in that functional, on its own lattice, and HSE06's are single points on the r²SCAN+rVV10 structures. Energies, gaps and charges are taken on four k-points that include Γ, after a search for lower electronic states, which also tries spin in the main method, and in the others if the gap is narrow. A gap is between the last filled and the first empty level there, a defect's included. The smooth cutoff is centred at 570 eV, or 510 eV in HSE06. The film is a bulk cell with no surfaces, whose plane is held at this strain from the same composition's stress-free wurtzite phase (positive is tensile). Its height is free. The cations are in one fixed quasi-random arrangement. Coordinations are Hoppe's effective ones, with their weighted bond lengths. The dopants' and vacancies' sites aren't searched again in the reversed state, so it can differ in energy. Uniform reversal is a climbing elastic band on which the columns of atoms along c are held in step. The atoms are otherwise free. A barrier is its top over the starting state. That top wasn't tested for a second unstable direction, so a lower way may lie beside it. The polarisation is half the charge that a reversal moves along c, by Berry phases. Those phases, and the images' and the reversed state's energies, are at (¼, ¼, ¼). The steepest slope is the field along c at which the band's own path would run downhill throughout. Nothing is relaxed in a field, so it only estimates the intrinsic coercive field. Real films switch by nuclei and moving walls, at lower fields. The free path holds no atoms, and its barrier depends on the cell's size. It was searched with PET-MAD, on which its way between the saddles rests. The other methods have only the saddle that is highest in the main one.", "known_errors": ["The checks against measurements give mean differences, for r²SCAN+rVV10 unless another method is named. Our marks were set beforehand. A value's is in brackets, and changes between compositions or stresses have to be within 50% of their size, with 80% going the right way.", "The polarisation, against the remanent one of AlScN, AlBN, AlYN, AlGdN, GaScN and ZnMgO films: 7% off on 15 values (mark 10%); the changes are 37% off; 6 of 6 go the right way. This met our marks.", "The steepest slope of a uniform reversal's energy against its polarisation, in stress-free cells, against alloy films' coercive fields: 4.0 times as large on 9 values (mark 50%). This missed our marks. In clamped AlScN it's 6 times. Films switch by nuclei and moving walls.", "That slope's relative changes, against those of coercive fields: the changes are 39% off; 12 of 14 go the right way. This met our marks.", "Barriers have no measured values. Other dopants weren't checked, nor the effects of vacancies.", "VASP's r²SCAN+rVV10 differs by 1% on 6 barriers (of 228 meV per formula unit on average).", "In undoped crystals, on 24 barriers (of 409 meV per formula unit on average), the differences from the RPA are 3% for r²SCAN+rVV10, 4% for r²SCAN, 8% for PBEsol, 4% for LDA and 2% for HSE06.", "The free path is searched twice, the second time harder, and the lower sound one is kept. ", "Our DFT code warns that the Berry phases' mesh is coarse, but 2×2×4 k-points changed 7 polarisations by 0.2% at most.", "Another quasi-random arrangement of the dopants changed 12 uniform barriers by 4% on average, and 19 meV per formula unit at most."], "starting_state": {"r²SCAN+rVV10": {"a_A": 3.285, "c_A": 4.885, "c_over_a": 1.487, "mean_u": 0.4015, "least_and_most_buckling_of_a_column_A": [0.24, 0.56], "volume_per_cation_site_A3": 22.82, "by_element": {"Al": {"coordination": 4.0, "bond_A": 1.916, "bader_charge_e": 2.49}, "Sc": {"coordination": 4.0, "bond_A": 2.095, "bader_charge_e": 1.9}, "N": {"coordination": 3.8, "bond_A": 1.946, "bader_charge_e": -2.34}}, "mean_stress_in_the_plane_GPa": 6.3}, "gap_eV": {"r²SCAN+rVV10": 3.48, "HSE06": 4.36}}, "uniform_reversal": {"by the layered hexagonal structure": {"motion": "Each buckled layer flattens, and buckles the other way.", "barrier_meV_per_formula_unit": {"r²SCAN+rVV10": 155.3, "r²SCAN": 165.6, "PBEsol": 118.8, "LDA": 111.6, "HSE06": 154.7}, "polarisation_uC_per_cm2": {"r²SCAN+rVV10": 103.9, "r²SCAN": 104.8, "PBEsol": 101.3, "LDA": 101.5}, "steepest_slope_as_a_field_there_and_back_MV_per_cm": {"r²SCAN+rVV10": [18.0, 17.5], "r²SCAN": [18.9, 18.3], "PBEsol": [14.4, 14.0], "LDA": [14.1, 13.7]}, "reversed_state's_energy_meV_per_formula_unit": {"r²SCAN+rVV10": 3.6, "r²SCAN": 3.6, "PBEsol": 3.2, "LDA": 3.3}, "r²SCAN+rVV10": {"anions'_mean_travel_against_the_cations_A": 0.962, "effective_charge_of_an_anion_over_that_travel_e": -3.07, "images": {"charge_switched_uC_per_cm2": [0.0, 7.6, 17.6, 30.2, 47.4, 72.1, 103.8, 135.1, 159.6, 176.8, 189.7, 199.9, 207.7], "energy_meV_per_formula_unit": [0.0, 8.2, 31.1, 63.5, 101.6, 138.5, 155.0, 139.1, 103.4, 66.3, 34.3, 11.7, 3.6], "largest_force_left_eV_per_A": 0.03}}, "top": {"r²SCAN+rVV10": {"a_A": 3.285, "c_A": 4.374, "c_over_a": 1.332, "mean_u": 0.5, "least_and_most_buckling_of_a_column_A": [-0.01, 0.0], "volume_per_cation_site_A3": 20.43, "by_element": {"Al": {"coordination": 4.0, "bond_A": 1.901, "bader_charge_e": 2.52}, "Sc": {"coordination": 4.6, "bond_A": 2.067, "bader_charge_e": 1.86}, "N": {"coordination": 4.0, "bond_A": 1.935, "bader_charge_e": -2.35}}, "mean_stress_in_the_plane_GPa": -15.8}, "gap_eV": {"r²SCAN+rVV10": 2.04, "HSE06": 2.85}}}}, "lowest_free_path_found": {"search": "PET-MAD relaxed 10 paths, towards 1 reversed state. The one that was kept, by its r²SCAN+rVV10 top, began as the route by the layered hexagonal structure, taken by single columns. It has 19 high summits in PET-MAD, of which r²SCAN+rVV10 refined 1.", "barrier_meV_per_formula_unit": {"r²SCAN+rVV10": 64.4, "r²SCAN": 63.3, "PBEsol": 60.0, "LDA": 61.0, "HSE06": 62.5}, "r²SCAN+rVV10": {"barrier_eV_per_cell": 3.09, "barrier_over_the_lowest_uniform_one": 0.41, "columns_at_the_top": {"under a fifth of the way": 10, "on their way": 1, "over four fifths of the way": 13}}, "top": {"r²SCAN+rVV10": {"a_A": 3.285, "c_A": 4.876, "c_over_a": 1.484, "mean_u": 0.5185, "least_and_most_buckling_of_a_column_A": [-0.55, 0.56], "volume_per_cation_site_A3": 22.78, "by_element": {"Al": {"coordination": 3.9, "bond_A": 1.906, "bader_charge_e": 2.5}, "Sc": {"coordination": 4.1, "bond_A": 2.094, "bader_charge_e": 1.9}, "N": {"coordination": 3.8, "bond_A": 1.937, "bader_charge_e": -2.35}}, "mean_stress_in_the_plane_GPa": 3.7}, "gap_eV": {"r²SCAN+rVV10": 3.0, "HSE06": 3.88}}}, "changes": {"from": "AlN with Sc on 25% of the cation sites, as a (0001) film at 0% biaxial strain", "the barrier to uniform reversal by the layered hexagonal structure, in meV per formula unit": {"r²SCAN+rVV10": -126.9, "r²SCAN": -125.9, "PBEsol": -121.4, "LDA": -124.9, "HSE06": -125.3, "methods_agree_on_the_sign": "yes"}, "the barrier on the lowest free path found, in meV per formula unit": {"r²SCAN+rVV10": -12.4, "r²SCAN": -11.1, "PBEsol": -13.4, "LDA": -14.9, "HSE06": -11.4, "methods_agree_on_the_sign": "yes"}, "the polarisation that reverses by the layered hexagonal structure, in μC/cm²": {"r²SCAN+rVV10": -13.0, "r²SCAN": -12.4, "PBEsol": -14.3, "LDA": -15.1, "methods_agree_on_the_sign": "yes"}}, "r²SCAN+rVV10_structure_at_the_top_by_the_layered_hexagonal_structure": {"cell_A": [[9.854, 0.0, 0.0], [0.0, 11.378, 0.0], [0.0, 0.0, 8.748]], "fractional_positions": {"Al": "0.9960 0.0062 0.9751; 0.1558 0.2538 0.9769; 0.9982 0.1645 0.2281; 0.1628 0.4137 0.2232; 0.9956 0.0024 0.4755; 0.1564 0.2511 0.4734; 0.9934 0.1675 0.7224; 0.1553 0.4164 0.7263; 0.9979 0.4991 0.9725; 0.0004 0.6686 0.2305; 0.1601 0.9211 0.2283; 0.9963 0.5010 0.4776; 0.1593 0.7524 0.4756; 0.9941 0.6656 0.7202; 0.1581 0.9190 0.7224; 0.3279 0.1720 0.2272; 0.5013 0.4113 0.2280; 0.5057 0.2471 0.4738; 0.3313 0.4950 0.9756; 0.5050 0.7445 0.9709; 0.5026 0.9204 0.2285; 0.5059 0.7508 0.4796; 0.5061 0.9153 0.7224; 0.8370 0.2511 0.9729; 0.6699 0.1618 0.2317; 0.6726 0.9980 0.4760; 0.8329 0.2487 0.4779; 0.6740 0.1624 0.7206; 0.8375 0.4159 0.7239; 0.6723 0.5034 0.9725; 0.8357 0.7493 0.9728; 0.8394 0.9181 0.2312; 0.6731 0.5006 0.4778; 0.8364 0.7520 0.4775; 0.6762 0.6702 0.7231; 0.8382 0.9161 0.7195", "Sc": "0.1567 0.7510 0.9750; 0.3311 0.9994 0.9771; 0.5051 0.2514 0.9807; 0.3332 0.9984 0.4743; 0.3258 0.1714 0.7239; 0.5087 0.4177 0.7243; 0.3327 0.6660 0.2251; 0.3289 0.4923 0.4735; 0.3322 0.6698 0.7242; 0.6746 0.9945 0.9752; 0.8367 0.4132 0.2262; 0.6709 0.6699 0.2267", "N": "0.9989 0.0037 0.2275; 0.1591 0.2497 0.2257; 0.9966 0.1652 0.4759; 0.1490 0.4111 0.4734; 0.9973 0.0046 0.7231; 0.1467 0.2565 0.7250; 0.9963 0.1686 0.9748; 0.1617 0.4177 0.9763; 0.0109 0.5079 0.2257; 0.1561 0.7584 0.2294; 0.9983 0.6646 0.4774; 0.1519 0.9145 0.4746; 0.9975 0.5023 0.7244; 0.1505 0.7563 0.7212; 0.9856 0.6578 0.9734; 0.1522 0.9250 0.9758; 0.3324 0.0029 0.2272; 0.5024 0.2446 0.2321; 0.3292 0.1814 0.4711; 0.5155 0.4110 0.4734; 0.3324 0.9885 0.7233; 0.5132 0.2411 0.7220; 0.3191 0.1774 0.9799; 0.5043 0.4284 0.9778; 0.3326 0.4829 0.2227; 0.5003 0.7617 0.2284; 0.3320 0.6767 0.4762; 0.5137 0.9130 0.4773; 0.3205 0.4908 0.7268; 0.5152 0.7527 0.7220; 0.3415 0.6601 0.9749; 0.5014 0.9038 0.9736; 0.6704 0.9975 0.2315; 0.8335 0.2377 0.2304; 0.6694 0.1627 0.4749; 0.8346 0.4152 0.4800; 0.6725 0.9981 0.7200; 0.8321 0.2508 0.7202; 0.6818 0.1688 0.9770; 0.8352 0.4146 0.9701; 0.6583 0.4946 0.2245; 0.8468 0.7577 0.2308; 0.6712 0.6659 0.4795; 0.8359 0.9167 0.4762; 0.6842 0.5087 0.7260; 0.8364 0.7535 0.7195; 0.6720 0.6681 0.9706; 0.8494 0.9086 0.9745"}}, "run_times": ["one route's r²SCAN+rVV10 relaxations and elastic bands in our DFT code, with starts and steps from PET-MAD (96 atoms): 494 s on 8 vCPUs (AMD EPYC).", "a search for paths with PET-MAD, and its r²SCAN+rVV10 saddles in our DFT code, 2 runs (96 atoms): 2,165 to 4,067 s each on 16 vCPUs (AMD EPYC, Intel Xeon).", "r²SCAN+rVV10 single points in our DFT code, with a search for lower electronic states and Bader charges (96 atoms): 186 s on 16 vCPUs (AMD EPYC).", "the phases, bands and saddle relaxed again in r²SCAN, in our DFT code, with steps from PET-MAD (96 atoms): 408 s on 8 vCPUs (AMD EPYC).", "r²SCAN single points in our DFT code, with a search for lower electronic states (96 atoms): 115 s on 16 vCPUs (AMD EPYC).", "the phases, bands and saddle relaxed again in PBEsol, in our DFT code, with steps from PET-MAD (96 atoms): 351 s on 8 vCPUs (AMD EPYC).", "PBEsol single points in our DFT code, with a search for lower electronic states (96 atoms): 26 s on 16 vCPUs (AMD EPYC).", "the phases, bands and saddle relaxed again in LDA, in our DFT code, with steps from PET-MAD (96 atoms): 285 s on 8 vCPUs (AMD EPYC).", "LDA single points in our DFT code, with a search for lower electronic states (96 atoms): 33 s on 16 vCPUs (AMD EPYC).", "HSE06 single points in our DFT code, with a search for lower electronic states (96 atoms): 31 s on one H100.", "r²SCAN+rVV10 single points in our DFT code, with a search for lower electronic states and Berry phases (96 atoms): 198 s on 16 vCPUs (AMD EPYC).", "r²SCAN single points in our DFT code, with a search for lower electronic states and Berry phases (96 atoms): 191 s on 16 vCPUs (AMD EPYC).", "PBEsol single points in our DFT code, with a search for lower electronic states and Berry phases (96 atoms): 64 s on 16 vCPUs (AMD EPYC).", "LDA single points in our DFT code, with a search for lower electronic states and Berry phases (96 atoms): 53 s on 16 vCPUs (AMD EPYC)."]}